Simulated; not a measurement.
{"formula": "Ta2PtS6", "space_group": "C2/m", "property": "band gap", "method": {"name": "HSE06, without phonons or spin–orbit coupling, but for the values that name the coupling", "program": "dft", "known_error": "In our tests HSE06 closed several narrow gaps, of up to 0.3 eV, and an optical one of 0.75 eV. A zero can also be false where the real crystal has a lower symmetry."}, "notes": ["The calculation keeps the crystal's symmetry, so it could miss a gap that needs orbitals or charges to order, or atoms to pair."], "structure": {"cell": {"a": 11.933, "b": 3.276, "c": 9.978, "beta": 115.95}, "sites": [["Pt", "2a", 0, 0, 0], ["Ta", "4i", 0.3164, 0, 0.7067], ["S", "4i", 0.0119, 0, 0.2405], ["S", "4i", 0.2169, 0, 0.1275], ["S", "4i", 0.339, 0, 0.4586]], "relaxed_in": "r²SCAN+rVV10", "starting_structure": "a calculated one from the Open Quantum Materials Database"}, "values": {"band_gap_eV": 0.0, "band_gap_with_spin_orbit_eV": 0.0}, "ground_state": {"method": "r²SCAN+rVV10", "program": "dft", "energy_above_hull_meV_per_atom": 0, "band_gap_eV": 0.0, "band_gap_with_spin_orbit_eV": 0.0, "magnetic_order": "none"}, "notes_on_the_results": {"notes": ["The valence and conduction bands overlap, by at least 0.03 eV.", "When HSE06 is made self-consistent with spin–orbit coupling, any gap is still under 0.05 eV."]}, "run_times": {"this_property": ["HSE06 single point with band energies (9 atoms, 108 k-points, bands at 11 k-points): 27 s on 16 vCPUs (AMD EPYC).", "HSE06 single point (9 atoms, 108 k-points): 50 s on 16 vCPUs (AMD EPYC).", "HSE06+SOC single point with band energies (9 atoms, 108 k-points, bands at 3 k-points): 4.5 min on 16 vCPUs (AMD EPYC).", "Together these used 92 vCPU-minutes."]}}